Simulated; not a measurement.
{"formula": "Ho2FeC4", "space_group": "Ibam", "property": "altermagnetism and spin splitting", "method": {"name": "r²SCAN", "program": "our DFT code", "known_error": "Its classing of a given order agreed with a second analysis for all 137 antiferromagnets in our tests, so it is as sure as the calculated order and structure."}, "notes": ["The class leaves out the moments of the 4f electrons that are held in the core, and so holds only while those have no order of their own.", "The remaining notes are on the crystal's structure and ground state.", "Ho is calculated as trivalent, with its 4f electrons held in the core, so their moment and levels are left out. Its PAW file is pslibrary's, regenerated with an added f projector that was set by agreement with VASP."], "caution": "The crystal's structure or ground state is in some doubt; see the notes after the results.", "values": {"is_altermagnet_without_4f_moments": false, "largest_spin_moment_within_a_sphere_without_4f_moments_μB": 0.53}, "structure": {"cell": {"a": 7.434, "b": 9.533, "c": 4.981}, "sites": [["Ho", "8j", 0.157, 0.3557, 0], ["Fe", "4a", 0, 0, 0.25], ["C", "8j", 0.1619, 0.6289, 0], ["C", "8j", 0.166, 0.0779, 0]], "relaxed_in": "r²SCAN", "starting_structure": "a calculated one from the Materials Project"}, "ground_state": {"method": "r²SCAN", "program": "our DFT code", "energy_above_hull_meV_per_atom": 0, "magnetic_order_without_4f_moments": "antiferromagnetic"}, "notes_on_the_results": {"notes": ["In the calculated order, spins are parallel out to 4.98 Å, and opposed in half of the Fe–Fe pairs at 6.04 Å and in half at 6.54 Å. The real crystal's pattern can be another.", "It isn't an altermagnet, since a translation takes one spin's atoms to the other's, which makes the two spins' bands the same at every k-point. None of the orders that were searched is one.", "The remaining notes are on the crystal's structure and ground state.", "DFT often gives a metal weak moments, outside its 4f shells, that the real one lacks, so this one's may not be real."]}}